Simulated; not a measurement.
{"formula": "C8H4N2", "space_group": "Pmn2_1", "property": "relaxed structure and formation energy", "method": {"name": "r²SCAN+rVV10", "program": "dft", "known_error": "On molecular and organic crystals with hydrogen in our tests, none with a Hubbard U, it put 14 formation energies 0.1 eV per atom below their measured enthalpies, and made volumes 5% too small, on average. Its competing phases and elements may have used any of our builds. Put on one zero, their energies agreed within 0.13 meV per atom in nine of ten, but about one magnetic run in fifty ended in another state."}, "notes": ["A learned potential took the relaxation's first steps, and DFT finished it. No distortion of lower symmetry was looked for, except any that an order of spins or orbitals brings, so the crystal may be unstable against one.", "The hull is built from a list of measured and predicted phases of these elements, in the same method. Most of those were relaxed by a learned potential and then loosely by DFT, which in a few left the potential's cell as it was.", "The formation energy leaves out zero-point energy, which matters with so much hydrogen.", "The cohesive energy is relative to free atoms, and not to free molecules.", "An organic compound can lie far above the hull and still keep, since its bonds change only over high barriers.", "A label such as C1 counts that element's sites, in the structure's order.", "The formation energy is relative to graphite, H₂ molecules and N₂ molecules.", "Our list of phases has no other structure of this formula, so none was compared.", "In a crystal of molecules, the gap in r²SCAN+rVV10 was typically 35 to 45% narrower than by G₀W₀ in our tests."], "structure": {"cell": {"a": 12.434, "b": 3.718, "c": 6.885}, "sites": [["C", "4b", 0.056, 0.0758, 0], ["C", "4b", 0.0568, 0.8054, 0.3176], ["C", "4b", 0.1126, 0.9406, 0.1578], ["C", "4b", 0.1141, 0.665, 0.4791], ["H", "4b", 0.0997, 0.1837, 0.8771], ["H", "4b", 0.1995, 0.9379, 0.1588], ["N", "4b", 0.1604, 0.5492, 0.6108]], "relaxed_in": "r²SCAN+rVV10", "before_relaxation": {"source": "a measured one from the Crystallography Open Database", "space_group": "Pmn2_1", "cell": {"a": 12.584, "b": 3.894, "c": 6.955}, "sites": [["C", "4b", 0.0555, 0.0663, 0], ["C", "4b", 0.0557, 0.8004, 0.3064], ["C", "4b", 0.1096, 0.9367, 0.1519], ["C", "4b", 0.112, 0.6579, 0.4661], ["H", "4b", 0.0946, 0.1637, 0.8875], ["H", "4b", 0.1887, 0.9112, 0.1536], ["N", "4b", 0.1578, 0.545, 0.5943]]}}, "values": {"formation_energy_eV_per_atom": 0.177, "energy_above_hull_meV_per_atom": 322, "cohesive_energy_eV_per_atom": 5.58, "band_gap_eV": 3.56, "gap_is_direct": false, "least_direct_gap_eV": 3.67, "density_g_per_cm3": 1.34, "volume_Å3_per_atom": 11.37, "magnetic_order": "none", "dimensions_of_bonding": 0, "is_polar": true, "nearest_neighbours_Å": {"C–H": 1.08, "C–N": 1.16, "C–C": 1.39}, "neighbours": {"C1 and C3": "1 H at 1.08 Å and 2 C at 1.39 Å (C–C–C 120°)", "C2": "3 C (1 at 1.39, 1 at 1.41 and 1 at 1.42 Å)", "C4": "1 N at 1.16 Å and 1 C at 1.42 Å (N–C–C 180°)", "H1 and H2": "1 C at 1.08 Å", "N": "1 C at 1.16 Å"}, "lowest_mixture_of_other_formulas": [{"formula": "C", "share_of_atoms": 0.536}, {"formula": "NH3", "space_group": "P2_13", "share_of_atoms": 0.286, "formation_energy_eV_per_atom": -0.365, "structure_is_from": "the Materials Project"}, {"formula": "C3H6N6", "space_group": "P2_1/c", "share_of_atoms": 0.179, "formation_energy_eV_per_atom": -0.23}], "energy_above_that_mixture_meV_per_atom": 322}, "measured": ["Measured at 295 K: a = 12.584 Å, b = 3.894 Å and c = 6.955 Å (Janczak and Kubiak, Acta Crystallographica C, 1995; COD 2003687). The relaxed volume is 6.6% smaller. In the measured cell, the relaxed fractional coordinates put every atom but H within 0.08 Å of its measured place, and every H within 0.18 Å. A measured place of H is often rough, above all where it was found with X-rays, which hardly see H and put it too near the atom that it is bonded to.", "Measured: volume 12.17 Å³/atom (295 K, diffraction)."], "notes_on_the_results": {"notes": ["Its volume ends 7% smaller than in the measured structure from which it began. The calculation leaves out thermal and zero-point expansion.", "The strongest bonds, judged by their lengths, form separate C₈H₄N₂ groups, and the shortest contact between those is H–N at 2.40 Å. Between atoms other than H it is C–N at 3.37 Å.", "No moments survive from a start with parallel spins.", "The band gap is indirect, from a point near k = (0, 0, 0.3) to the zone-boundary point k = (0.5, 0.5, 0.5). The least direct gap lies at a point near k = (0, 0, 0.4). Here k is in the reciprocal axes of the conventional cell."]}, "run_times": {"relaxation_and_ground_state": ["The learned potential PET-MAD, first guess at the structure, which DFT may not use (28 atoms): 12 s on 4 vCPUs (Intel Xeon).", "r²SCAN+rVV10 single point (28 atoms, 24 k-points, spin-polarised): 24 s on 4 vCPUs (AMD EPYC).", "r²SCAN+rVV10 relaxation, 3 runs (28 atoms): from 7 s (30 k-points, 2 steps) to 16 s (24 k-points, 10 steps) on 16 vCPUs (AMD EPYC), summing to 37 s.", "r²SCAN+rVV10 single point with band energies, 2 runs (28 atoms, 30 k-points): 9 s (bands at 31 k-points) and 14 s (bands at 73 k-points) on 16 vCPUs (AMD EPYC).", "r²SCAN+rVV10 single point with band energies (28 atoms, 30 k-points, bands at 6 k-points): 11 s on 4 vCPUs (AMD EPYC).", "Together these used 19 vCPU-minutes."]}}